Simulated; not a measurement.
{"formula": "HfZrO4", "space_group": "P2_1", "property": "a dopant's or impurity's charge states, levels and formation energy", "of": {"defect": "Pb on Hf's site"}, "series": ["Guests on Hf's site in HfZrO4 (P2_1)", "Pb on Hf's site in different crystals"], "results": {"r²SCAN": {"method": {"name": "r²SCAN supercell at one k-point, searched from several starting structures in PBEsol, corrected for its size, and set against HSE06's band edges, with the energies of the states that are stable or nearly so from a larger supercell of 192 atoms", "program": "VASP 6.6.1 for the supercells and the alignment of the band edges, and our DFT code for the host's permittivities, gap in HSE06 and competing phases, with our own scripts for the search, the relaxations and the size correction", "known_error": "As it's run here, against 16 measured levels of s and p elements on a site (12 in Si or Ge), this method was 0.09 eV off on average, or 7% of the gap (34% at worst), where guessing mid-gap is 31% off. That passed our mark. It gave no value for 2 more. The tests of the method as it's run here weren't blind: the calculation, and our rules for which values count, were refined after results on those cases had been seen, though nothing was fitted to them. Formation energies were checked only for 8 interstitial 3d metals in Si, and were 0.43 eV (16%) from measured ones on average, and mostly too low.", "formation_energies": "They are VASP's, all lowered by 0.27 eV, which is our DFT code's difference from it on single points at a charge of 0, each with its own elements. That is because VASP's PAW files here are lighter. At a charge of −2 the shifted energy still lies about 0.11 eV below our DFT code's."}, "values": {"host_band_gap_in_HSE06_eV": 5.71, "stable_charges": [0, -2], "further_charges_may_be_stable": true, "transition_levels": [{"charges": "0/-2", "above_valence_band_eV": 2.98, "below_conduction_band_eV": 2.72}], "formation_energy_with_fermi_level_at_valence_band_top_eV": {"0": 1.0, "-1": 4.11, "-2": 6.97}, "formation_energy_with_fermi_level_in_mid_gap_eV": 1.0, "growth_for_these_energies": {"favours_the_defect": "most", "chemical_potentials_from_elements_at_0_K_eV": {"Pb": -1.39, "Hf": -9.21}, "in_equilibrium_with": ["the phases into which the crystal would decompose, in its place", "O₂ gas at 1000 K and 1 bar", "solid PbO from the Materials Project", "solid HfO₂ from the Materials Project"]}}, "bader_charges": {"method": "Bader's partition of r²SCAN's density in our DFT code, on VASP's structures and spins, in units of e. They are usually much smaller than formal charges.", "by_the_cell's_charge": {"+2": {"guest": 2.21, "atom_that_it_replaces": 2.74, "nearest_neighbours": [{"element": "O", "count": 6, "mean_charge": -1.27, "in_the_perfect_crystal": -1.36}]}, "0": {"guest": 2.22, "atom_that_it_replaces": 2.74, "nearest_neighbours": [{"element": "O", "count": 7, "mean_charge": -1.29, "in_the_perfect_crystal": -1.36}]}, "−2": {"guest": 1.44, "atom_that_it_replaces": 2.74, "nearest_neighbours": [{"element": "O", "count": 7, "mean_charge": -1.33, "in_the_perfect_crystal": -1.36}]}}}, "second_code": {"method": "Our DFT code repeated the stable states in r²SCAN as single points on VASP's structures and spins, with its own PAW files and its own energies of the elements. It then searched each for a lower electronic state, with the spin free and the atoms held. The structures, the band edges, any change in a larger supercell and any hydrogen-like estimate are taken from the first calculation, so those aren't checked. For a localised carrier only the closed shell at its structure was repeated, since its energy is taken from that.", "levels_above_valence_band": {"(0/−2)": {"VASP_eV": 2.98, "dft_eV": 3.04, "difference_as_percent_of_the_gap": 1.0}}, "formation_energy_from_the_elements_in_mid_gap": {"VASP_eV": 9.09, "dft_eV": 8.82, "difference_as_percent": -3.0}, "search_by_charge": {"+2": "It found no state more than 0.05 eV lower.", "0": "It found no state more than 0.05 eV lower.", "−2": "It found no state more than 0.05 eV lower."}}, "g0w0": {"method": "Our DFT code ran G₀W₀ from r²SCAN, without spin–orbit coupling, on the host's own cell, with a k-mesh of 3×3×3, and on the defect's closed shells, with the supercell's 96 sites and one k-point. A closed shell's quasiparticle gives the level with the atoms held, and our own code corrects that for the cell's size, taking its charge as a point. VASP's energy of the relaxation that follows is added where an electron leaves, and subtracted where one arrives. A level that takes several electrons at once is the mean of its steps. These levels weren't converged in the cell's size or checked against measurements, and a d or f level can depend strongly on the functional from which G₀W₀ starts.", "host's_gap_eV": 6.01, "levels": {"(0/−2)": {"r²SCAN's_level_as_percent_of_HSE06's_gap": 52, "G₀W₀'s_level_above_its_valence_band_eV": 2.95, "as_percent_of_its_gap": 49, "steps": [{"from_charge": 0, "to_charge": -1, "G₀W₀'s_level_with_the_atoms_held_eV": 4.23, "r²SCAN's_relaxation_energy_eV": 1.06, "change_in_a_larger_supercell_eV": -0.03}, {"from_charge": -2, "to_charge": -1, "G₀W₀'s_level_with_the_atoms_held_eV": 2.01, "r²SCAN's_relaxation_energy_eV": 0.81, "change_in_a_larger_supercell_eV": -0.06}]}}}}, "HSE06": {"method": {"name": "HSE06 supercell at one k-point, with the atoms relaxed from where r²SCAN left them after a search in PBEsol, and corrected for its size, with r²SCAN's changes of energy in a larger supercell of 192 atoms", "program": "Our DFT code, after the semilocal runs in VASP 6.6.1, with our own scripts for the search, the relaxations and the size correction", "known_error": "As it's run here, against 18 measured levels of s and p elements on a site (13 in Si or Ge), this method was 0.08 eV off on average, or 9% of the gap (36% at worst), and mostly too high, where guessing mid-gap is 32% off. That passed our mark. The tests of the method as it's run here weren't blind: the calculation, and our rules for which values count, were refined after results on those cases had been seen, though nothing was fitted to them."}, "values": {"host_band_gap_eV": 5.74, "stable_charges": [0, -2], "further_charges_may_be_stable": true, "transition_levels": [{"charges": "0/-2", "above_valence_band_eV": 3.04, "below_conduction_band_eV": 2.7}]}}, "DD-RSH-CAM": {"method": {"name": "DD-RSH-CAM supercell at one k-point, with the atoms relaxed from where r²SCAN left them after a search in PBEsol, and corrected for its size, with r²SCAN's changes of energy in a larger supercell of 192 atoms", "program": "Our DFT code, after the semilocal runs in VASP 6.6.1, with our own scripts for the search, the relaxations and the size correction", "known_error": "As it's run here, against 16 measured levels of s and p elements on a site (13 in Si or Ge), this method was 0.10 eV off on average, or 10% of the gap (42% at worst), and mostly too high, where guessing mid-gap is 31% off. That passed our mark. It gave no value for 2 more. The tests of the method as it's run here weren't blind: the calculation, and our rules for which values count, were refined after results on those cases had been seen, though nothing was fitted to them."}, "values": {"host_band_gap_eV": 6.72, "stable_charges": [0, -2], "further_charges_may_be_stable": true, "transition_levels": [{"charges": "0/-2", "above_valence_band_eV": 3.71, "below_conduction_band_eV": 3.01}]}}}, "formation_energy_from_the_elements_in_mid_gap": {"about": "The guest comes from its element at 0 K, and any atom that it replaces returns to its own, so no compound limits their chemical potentials. The Fermi level is in the middle of HSE06's gap, and each method has its own lowest charge there. The elements have r²SCAN's structures and magnetic orders in each method, but for weak moments and moves worth under 0.05 eV, and any change that r²SCAN found in a larger supercell is added in each. Unless it's noted otherwise, the r²SCAN and rev-vdW-DF2 values are VASP's, shifted by our DFT code's difference from it on single points in r²SCAN. The HSE06 value comes from the same code and supercells as its levels, with no dispersion forces. The rev-vdW-DF2 value comes from single points in VASP on r²SCAN's structures and spins, at each charge within 0.5 eV of the lowest in r²SCAN. HSE06's and rev-vdW-DF2's formation energies haven't been checked against measurements. The charge in mid-gap is 0 in r²SCAN, 0 in HSE06, −2 in rev-vdW-DF2. HSE06's value rests on elemental Hf, and a hybrid is poorly suited to a metal with partly filled d bands. The shift of VASP's values is 0.27 eV downwards.", "r²SCAN": {"program": "VASP, shifted towards our DFT code", "charge": 0, "energy_eV": 8.82}, "HSE06": {"program": "our DFT code", "charge": 0, "energy_eV": 9.02, "by_charge_with_fermi_level_at_valence_band_top_eV": {"0": 9.02, "−2": 15.09}}, "rev-vdW-DF2": {"program": "VASP, shifted towards our DFT code", "charge": -2, "energy_eV": 8.48}, "agreement": {"on_the_sign": "they agree", "spread_eV": 0.54, "spread_as_percent_of_the_mean_size": 6}}, "explaining_quantities": {"about": "These are for the first supercell, and the charges that came out stable, except those whose energy is only an estimate. Each functional relaxes from the last one's structure, and stops once it's predicted to gain under 8 meV more (16 in r²SCAN, after its first step), so distances may be a few hundredths of an Å off its own minimum, or still the last one's. One k-point can split bonds that should be equal, by as much as 6% for a soft centre in a narrow gap, and so a splitting of that size doesn't show a real distortion. A guest's move off its site may be false too. Orbitals are Kohn–Sham ones at the supercell's one k-point, which misses the band edges, and count from that functional's own valence-band top with no correction for the cell's charge, so they aren't transition levels. The nearest atoms needn't all be bonded.", "host_band_edges_on_r²SCAN's_structure_with_the_mean_potentials_aligned": {"r²SCAN": {"valence_band_top_eV": 0.0, "conduction_band_bottom_eV": 4.57}, "HSE06": {"valence_band_top_eV": -0.73, "conduction_band_bottom_eV": 4.98}}, "host_static_permittivity_in_r²SCAN_principal_values": [20.5, 24.6, 25.8], "r²SCAN": {"moments_and_shares": "within VASP's atomic spheres", "nearest_atoms_of_the_replaced_atom_Å": {"O": [2.03, 2.11, 2.13, 2.13, 2.14, 2.23, 2.25]}, "by_charge": {"+2": {"is_settled": false, "nearest_atoms_Å": {"O": [2.04, 2.13, 2.18, 2.19, 2.22, 2.32, 2.97]}, "guest_off_its_site_Å": 0.19, "largest_move_of_a_host_atom_Å": 0.79, "the_cell's_moment_μB": 0, "highest_filled_orbital": {"eV": -0.14, "percent_on_the_guest": 0}, "lowest_empty_orbital": {"eV": 2.62, "percent_on_the_guest": 32}}, "+1": {"is_settled": false, "nearest_atoms_Å": {"O": [2.11, 2.15, 2.21, 2.22, 2.22, 2.28, 2.41]}, "guest_off_its_site_Å": 0.06, "largest_move_of_a_host_atom_Å": 0.14, "percent_of_the_trapped_carrier_on_the_guest": 0}, "0": {"nearest_atoms_Å": {"O": [2.09, 2.15, 2.2, 2.23, 2.25, 2.29, 2.37]}, "guest_off_its_site_Å": 0.05, "largest_move_of_a_host_atom_Å": 0.14, "the_cell's_moment_μB": 0, "highest_filled_orbital": {"eV": -0.09, "percent_on_the_guest": 0}, "lowest_empty_orbital": {"eV": 2.88, "percent_on_the_guest": 37}}, "-2": {"no_atom_moved_in_this_functional": true, "nearest_atoms_Å": {"O": [2.26, 2.35, 2.4, 2.43, 2.49, 2.51, 2.52]}, "guest_off_its_site_Å": 0.12, "largest_move_of_a_host_atom_Å": 0.37, "the_cell's_moment_μB": 0, "highest_filled_orbital": {"eV": 1.7, "percent_on_the_guest": 34}, "lowest_empty_orbital": {"eV": 4.65, "percent_on_the_guest": 0}}}}, "HSE06": {"moments_and_shares": "Hirshfeld's and Voronoi's, in our DFT code", "nearest_atoms_of_the_replaced_atom_Å": {"O": [2.04, 2.12, 2.14, 2.14, 2.14, 2.23, 2.26]}, "by_charge": {"+2": {"is_settled": false, "nearest_atoms_Å": {"O": [2.04, 2.11, 2.16, 2.18, 2.2, 2.33, 3.02]}, "guest_off_its_site_Å": 0.19, "largest_move_of_a_host_atom_Å": 0.84, "the_cell's_moment_μB": 0, "highest_filled_orbital": {"eV": -0.14, "percent_on_the_guest": 0}, "lowest_empty_orbital": {"eV": 3.85, "percent_on_the_guest": 30}}, "0": {"nearest_atoms_Å": {"O": [2.07, 2.13, 2.19, 2.2, 2.22, 2.27, 2.38]}, "guest_off_its_site_Å": 0.05, "largest_move_of_a_host_atom_Å": 0.12, "the_cell's_moment_μB": 0, "highest_filled_orbital": {"eV": -0.11, "percent_on_the_guest": 0}, "lowest_empty_orbital": {"eV": 4.16, "percent_on_the_guest": 30}}, "-2": {"nearest_atoms_Å": {"O": [2.25, 2.36, 2.41, 2.43, 2.51, 2.52, 2.53]}, "guest_off_its_site_Å": 0.13, "largest_move_of_a_host_atom_Å": 0.36, "the_cell's_moment_μB": 0, "highest_filled_orbital": {"eV": 1.98, "percent_on_the_guest": 30}, "lowest_empty_orbital": {"eV": 5.83, "percent_on_the_guest": 0}}}}, "DD-RSH-CAM": {"moments_and_shares": "Hirshfeld's and Voronoi's, in our DFT code", "nearest_atoms_of_the_replaced_atom_Å": {"O": [2.04, 2.11, 2.12, 2.12, 2.15, 2.24, 2.3]}, "by_charge": {"+2": {"is_settled": false, "nearest_atoms_Å": {"O": [2.04, 2.11, 2.14, 2.18, 2.19, 2.36, 2.98]}, "guest_off_its_site_Å": 0.19, "largest_move_of_a_host_atom_Å": 0.87, "the_cell's_moment_μB": 0, "highest_filled_orbital": {"eV": -0.14, "percent_on_the_guest": 0}, "lowest_empty_orbital": {"eV": 4.83, "percent_on_the_guest": 32}}, "0": {"nearest_atoms_Å": {"O": [2.06, 2.12, 2.17, 2.19, 2.19, 2.28, 2.42]}, "guest_off_its_site_Å": 0.05, "largest_move_of_a_host_atom_Å": 0.11, "the_cell's_moment_μB": 0, "highest_filled_orbital": {"eV": -0.11, "percent_on_the_guest": 0}, "lowest_empty_orbital": {"eV": 5.22, "percent_on_the_guest": 30}}, "-2": {"nearest_atoms_Å": {"O": [2.25, 2.36, 2.4, 2.42, 2.51, 2.52, 2.56]}, "guest_off_its_site_Å": 0.13, "largest_move_of_a_host_atom_Å": 0.36, "the_cell's_moment_μB": 0, "highest_filled_orbital": {"eV": 2.24, "percent_on_the_guest": 32}, "lowest_empty_orbital": {"eV": 6.82, "percent_on_the_guest": 0}}}}}, "structure": {"host": {"relaxed_in": "r²SCAN", "relaxed_by": "our DFT code", "cell": {"a": 5.051, "b": 5.078, "c": 5.266, "beta": 90.03}, "sites": [["Hf", "2a", 0.2324, 0, 0.032], ["Zr", "2a", 0.234, 0.501, 0.4687], ["O", "2a", 0.0368, 0.2497, 0.7328], ["O", "2a", 0.0386, 0.7501, 0.7708], ["O", "2a", 0.428, 0.1385, 0.3663], ["O", "2a", 0.4337, 0.6431, 0.1328]], "starting_structure": "an ordered model of a disordered alloy, made by putting other elements into a structure from the Materials Project or the Crystallography Open Database and relaxing it with the learned potential PET-OMat"}, "defect_in_r²SCAN": {"supercell_vectors_Å": [[-0.005, 0.0, 10.532], [10.099, 0.0, 5.265], [-0.002, 10.155, 5.266]], "the_16_nearest_atoms_from_the_guest_by_charge_Å": {"+2, not settled": [["O", 1.67, 0.87, -0.79], ["O", -1.13, -1.22, -1.32], ["O", 0.8, 0.75, 1.89], ["O", 0.91, -1.87, 0.67], ["O", -1.5, -0.96, 1.33], ["O", -1.16, 1.36, -1.48], ["O", -1.6, 2.12, 1.33], ["O", 1.58, -1.71, -1.95], ["Zr", -0.12, -2.4, 2.46], ["Hf", -2.49, -2.44, -0.23], ["O", 0.91, 3.33, 0.73], ["Zr", -2.5, 0.05, -2.58], ["Hf", 2.62, -2.47, -0.24], ["O", 0.88, 0.82, -3.41], ["Zr", 2.61, 0.1, -2.56], ["O", -3.49, 0.82, -0.77]], "+1, not settled": [["O", 1.67, 0.83, -0.98], ["O", -1.04, -1.24, -1.41], ["O", 1.02, -1.89, 0.56], ["O", 0.99, 0.79, 1.82], ["O", -1.44, 1.34, 1.04], ["O", -1.42, -1.27, 1.26], ["O", -1.07, 1.35, -1.68], ["O", 1.68, -1.75, -2.09], ["Zr", -0.03, -2.52, 2.32], ["Zr", -0.04, 2.62, 2.3], ["Hf", -2.4, -2.51, -0.34], ["O", 0.99, 3.33, 0.53], ["Hf", -2.39, 2.59, -0.36], ["Zr", -2.42, 0.05, 2.62], ["Zr", -2.41, 0.05, -2.67], ["O", -3.41, 0.78, -0.88]], "0": [["O", 1.72, 0.78, -0.88], ["O", -1.05, -1.25, -1.39], ["O", 0.97, 0.77, 1.82], ["O", 1.0, -1.91, 0.56], ["O", -1.45, 1.33, 1.08], ["O", -1.42, -1.27, 1.26], ["O", -1.09, 1.34, -1.63], ["O", 1.68, -1.79, -2.08], ["Zr", -0.03, -2.52, 2.33], ["Zr", -0.04, 2.6, 2.31], ["O", 0.99, 3.31, 0.54], ["Hf", -2.4, -2.52, -0.32], ["Hf", -2.39, 2.58, -0.34], ["Zr", -2.4, 0.04, 2.65], ["Zr", -2.41, 0.04, -2.66], ["O", -3.42, 0.77, -0.86]], "-2": [["O", 1.88, 0.88, -0.88], ["O", -1.21, -1.36, -1.48], ["O", 0.99, 0.88, 1.99], ["O", 0.97, -2.12, 0.69], ["O", -1.57, -1.37, 1.38], ["O", -1.63, 1.43, 1.27], ["O", -1.26, 1.41, -1.66], ["O", 1.6, -1.76, -1.98], ["Zr", -0.1, -2.54, 2.37], ["Zr", -0.09, 2.59, 2.37], ["Hf", -2.44, -2.52, -0.27], ["O", 0.96, 3.33, 0.6], ["Hf", -2.42, 2.55, -0.27], ["O", 0.88, 0.72, -3.4], ["Zr", -2.47, 0.02, -2.61], ["Zr", -2.41, 0.05, 2.69]]}}}, "notes": {"on all the methods": ["Charges from +2 to −2 were calculated, in a supercell of 96 atoms whose images lie 10.5 Å apart. There, at one mean-value k-point, away from Γ, VASP relaxed 73 defect structures with PBEsol, and then, with r²SCAN, the best at each charge that the defect held. A relaxation stops, often at its first step in the second functional, once it is predicted to gain under 4 meV more in the first or 8 meV in the second (16 after its first step), and that gain is counted. One that runs out of steps may have up to 50 meV left. The size correction (after Kumagai and Oba) uses a static permittivity of 20 to 26 by axis. Of the structures in PBEsol, 24 began from random distortions, at charges of +2, 0, −1 and −2, and eleven of these came to no usable end. Where PBEsol left other forms near the best there, the lowest few were relaxed in r²SCAN too. Last, two in PBEsol began from the best structure of a nearby charge. That stage, with its finds carried to nearby charges, lowered the first supercell's own state by 0.13 eV at +2.", "Spin–orbit coupling is left out, and could move a level in the 6p shell of Pb by half an eV or more, though hardly one in its 6s shell.", "An electron that might trap itself beside it wasn't sought.", "This Pb has no valence electron left to give once the defect's charge is 0, so at +2 the further holes are on the host's atoms.", "Only the nearest neighbours are listed, so longer bonds may be left out.", "Every value leaves out spin–orbit coupling, which in r²SCAN narrows the host's gap by 0.03 eV (1%).", "The host was relaxed with its symmetry kept. On a coarser k-mesh that both codes took, VASP's gap with the supercell's PAW files differs from our DFT code's in HSE06 by −0.027 eV (−0.5%), and in DD-RSH-CAM by −0.045 eV (−0.7%). The conduction-band bottom is set by our DFT code's gap, so depths below it from VASP's cells would change by as much against VASP's own.", "DD-RSH-CAM's share of exact exchange comes from the electronic permittivity in r²SCAN, and wasn't made self-consistent. Fitted to the screening in the random-phase approximation on r²SCAN's bands, its inverse range is 1.51 Å⁻¹.", "The search can still miss a lower structure. In 91 settled defects of a random sample, twelve further random starting structures at each charge that they held lowered the least energy at some Fermi level by over 0.1 eV in 11, in r²SCAN's first supercell. The median of those falls was 0.4 eV (17% of the gap), and the largest 1.9 eV. Counting unstable charges too, 27 of 424 states fell by over 0.1 eV. This record's values include no such further random structures.", "At a charge of +2, the stage with random starts replaced the search's earlier state, for a gain of under 0.5 eV. That earlier state didn't go on to any larger supercell or hybrid, where it could be the lower. ", "To scale any error here, 0.1 eV is 1.8% of this crystal's gap in HSE06. The tests and other runs of ours that the methods' notes cite mostly used earlier builds of the programs."], "on r²SCAN": ["Aligned by the mean electrostatic potential, HSE06's valence-band top lies 0.73 eV below r²SCAN's, and its conduction-band bottom 0.41 eV above r²SCAN's, whose gap is 4.57 eV with the supercell's settings. Unless it is said below, a deep level stays put while those edges move, so its depth changes by that edge's shift.", "With r²SCAN, VASP also relaxed the states that are stable or nearly so in a larger supercell, of 192 atoms whose images lie 14.3 Å apart, and corrected them likewise. That changed their energies by +0.03 eV at +2, +0.03 eV at +1 with the hole trapped, 0.00 eV at 0, −0.03 eV at −1 and −0.09 eV at −2. The results include those changes, while the structures and the relaxation that follows a capture are the first cell's. Any other charge takes the change of the nearest one that was repeated without a trapped carrier. Counting from the valence-band top, the first cell alone gave (+2/+1) unsettled at 0.25 eV; (+1/0) at 0.52 eV; (0/−2) at 3.03 eV. Not all of that is settled.", "The level (0/−2) takes more than one electron at once (negative U), and there the charge −1 lies 0.12 eV higher.", "At a charge of 0, it has 7 O at 2.09 to 2.37 Å, where Hf had 7 O at 2.03 to 2.25 Å. At a charge of +2, it has 6 O at 2.04 to 2.32 Å, where Hf had 7 O at 2.03 to 2.25 Å (of which 1 O is now 2.97 Å away), and one O atom has moved 0.8 Å away from the defect's site, and two O have formed a bond of 1.53 Å. At a charge of −2, it has 7 O at 2.26 to 2.52 Å, where Hf had 7 O at 2.03 to 2.25 Å. At a charge of +1 the defect has the localised hole. 57% of its orbital is on one O, with 26% in all on two more O nearby. The first O's 2 bonds to Zr, of 2.04 to 2.15 Å, lengthen by 0.10 Å, and its bond to Hf, of 2.13 Å, lengthens by 0.09 Å.", "These energies put the crystal 19 meV per atom above its competing phases of other formulas, which is within the functional's error, so it is taken as level with them, which narrows the chemical potentials' range or fixes them.", "Of that relaxation, 0.30 eV is the correction for the cell's size, mostly for the ions' polarisation beyond it. The motion and its forces are only those within the cell. By the forces that set off that motion, the phonons' mean energy is 63 meV, and so the Huang–Rhys factor is 13. That makes the band 0.53 eV wide at half its height in the cold, and 0.58 eV at 300 K. The two states' parabolas cross 1.3 eV up, which is the classical barrier to capture without light. Any error in HSE06's gap passes into these energies. That isn't among the levels above, since the state at a charge of −1 misses being stable by 0.12 eV where it comes nearest. In that state, with one unpaired electron and 49% of the atoms' spin on one Pb and one O, it has 7 O at 2.19 to 2.45 Å, where Hf had 7 O at 2.03 to 2.25 Å. Stiff modes rule the phonons' mean energy, so the Huang–Rhys factor is a lower bound. The hole is taken from its band's edge, though by this method it first traps itself in this crystal, by 0.58 eV, which would lower the zero-phonon line by as much. In our tests of an earlier version of this method in GaN, emission peaks were 0.15 to 0.9 eV too low, or 4 to 26% of its gap.", "At a charge of +2, some of the holes are in a bond between the host's own O atoms. In r²SCAN the lowest such bond that we found in the perfect crystal, calculated likewise, has its own level (+2/0) 0.51 eV above the valence-band top. The defect's state in r²SCAN lies 0.28 eV higher than it would with such holes in such bonds far away, so they are taken as the host's, and that method counts no charge from +2 up. A hole traps itself beside it by 0.49 eV, and in the perfect crystal by 0.58 eV, so the defect hardly binds it, and the energy and levels at a charge of +1 aren't counted. Whether a charge more positive than 0 is stable isn't known, since that turns on an energy that this method can't give.", "These numbers aren't settled, and are only for information. With the Fermi level at the valence-band top, the formation energy came out at 0.27 eV at a charge of +2 and 0.51 eV at +1. A localised carrier's energy is from an orbital of the distorted cell without it, and moves with its band edge from r²SCAN to HSE06. Counted from the valence-band top, the runs put the level (+2/+1) at 0.25 eV and the level (+1/0) at 0.49 eV.", "O₂ is taken as no richer than at 1000 K and 1 bar, and all else is at 0 K. With the Fermi level less than 2.22 eV below the conduction-band bottom its energy is below zero, so it would form until it had pushed the Fermi level back.", "HSE06 often makes so wide a gap too narrow, by a few tenths of an eV or, in the widest, by over 2 eV, so levels may lie further from one edge or both than is given, and one just inside the true gap may be missed. The edges' error also passes into the formation energies of charged states, and of those with a shallow or localised carrier.", "The chemical potentials rest on energies at 0 K in r²SCAN, by our DFT code, of the elements, the host and any competing phases, each relaxed within its symmetry and searched for lower magnetic states in small cells. Those phases were picked from lists of known and predicted crystals by earlier calculations and learned potentials' estimates, so one may have been missed. Unmeasured cells that seem to be only the host with a little of the guest weren't counted.", "Between the charges +2 and 0 this Pb's Bader charge changes by only 0.01 e, so the carriers that make that difference probably lie mostly on the host's atoms."], "on HSE06": ["Our DFT code then relaxed the perfect cell and six of the defect's structures in HSE06, on the same lattice. The perfect cell's atoms moved by up to 0.02 Å, which gained 0.13 eV, and the defect's structures were given the same moves beforehand. The valence-band top and the gap of 5.74 eV are HSE06's by our DFT code for the crystal's own cell, whose atoms were relaxed likewise, but on a k-mesh and with its symmetry kept. That widened the gap by 0.03 eV.", "The study in r²SCAN has these doubts. At a charge of +2, some of the holes are in a bond between the host's own O atoms. In r²SCAN the lowest such bond that we found in the perfect crystal, calculated likewise, has its own level (+2/0) 0.51 eV above the valence-band top. The defect's state in r²SCAN lies 0.28 eV higher than it would with such holes in such bonds far away, so they are taken as the host's, and that method counts no charge from +2 up. A hole traps itself beside it by 0.49 eV, and in the perfect crystal by 0.58 eV, so the defect hardly binds it, and the energy and levels at a charge of +1 aren't counted. Whether a charge more positive than 0 is stable isn't known, since that turns on an energy that this method can't give. The hybrid started only from its structures, so a level beside a charge of +1 isn't settled here either.", "At a charge of +2, some of the holes are in a bond between the host's own O atoms. In HSE06 the lowest such bond that we found in the perfect crystal, calculated likewise, has its own level (+2/0) 0.65 eV above the valence-band top. The defect's state in HSE06 lies 0.32 eV higher than it would with such holes in such bonds far away, so they are taken as the host's, and that method counts no charge from +2 up. Whether a charge more positive than 0 is stable isn't known.", "At each structure's end our DFT code searched for a lower electronic state, with the net spin free. The atoms were held in that search, so it can miss a state that is lower only once they have moved. For the states that count it found none more than 0.03 eV lower.", "With r²SCAN, VASP also relaxed the states that are stable or nearly so in a larger supercell, of 192 atoms whose images lie 14.3 Å apart, and corrected them likewise. That changed their energies by +0.03 eV at +2, +0.03 eV at +1, 0.00 eV at 0, −0.03 eV at −1 and −0.09 eV at −2. HSE06 wasn't run in that cell, and its energies at those charges are given the same changes. Any other charge takes the change of the nearest one that was repeated without a trapped carrier. Where its own hole is spread and not trapped, that state takes the change of the one without it.", "As the Fermi level rises through the gap, the defect's charge seems to go from +2 to 0, then −2. (+2/0) isn't settled, and came out 0.49 eV above the valence-band top and 5.25 eV below the conduction-band bottom. It takes more than one electron at once (negative U), and there the charge +1 lies 0.17 eV higher. (0/−2) lies 3.04 eV above the valence-band top and 2.70 eV below the conduction-band bottom. It takes more than one electron at once (negative U), and there the charge −1 lies 0.19 eV higher.", "Counting from the valence-band top, the study from r²SCAN's energies, in HSE06's gap of 5.71 eV on r²SCAN's structure, has (+2/+1) unsettled at 0.25 eV; (+1/0) at 0.49 eV; (0/−2) at 2.99 eV. That study's energy at a charge of +1 isn't plain r²SCAN's, whose self-interaction tends to spread a carrier. The trapped hole's energy is taken from its orbital, as calculated in the same structure without that carrier. Not all of that study's levels are settled.", "At a charge of 0, it has 7 O at 2.07 to 2.38 Å, where Hf had 7 O at 2.04 to 2.26 Å. At a charge of +2, it has 6 O at 2.04 to 2.33 Å, where Hf had 7 O at 2.04 to 2.26 Å (of which 1 O is now 3.02 Å away), and one O atom has moved 0.8 Å away from the defect's site, and two O have formed a bond of 1.47 Å. At a charge of −2, it has 7 O at 2.25 to 2.53 Å, where Hf had 7 O at 2.04 to 2.26 Å.", "The defect's own relaxation in HSE06 gained 0.07 eV at +2, 0.05 eV at +1, 0.03 eV at 0, 0.02 eV at −1 and 0.01 eV at −2. With self-interaction taken out, the study in r²SCAN traps a hole 0.49 eV from the valence-band top, at a charge of +1. Methods can differ by half an eV or more on such a carrier, even on one structure.", "The following capture's numbers are only for information, and aren't settled, since one of its two states isn't counted as stable. At a charge of −1 the defect can capture an electron from the conduction-band bottom, which frees 2.89 eV. The atoms then move, by 1.7 amu^½ Å in mass-weighted distance, and give 1.07 eV to phonons, so the emission peaks at 1.82 eV. Of that relaxation, 0.31 eV is the correction for the cell's size, mostly for the ions' polarisation beyond it. The motion and its forces are only those within the cell. By the forces that set off that motion, the phonons' mean energy is 70 meV, and so the Huang–Rhys factor is 15. That makes the band 0.65 eV wide at half its height in the cold, and 0.69 eV at 300 K. The two states' parabolas cross 0.77 eV up, which is the classical barrier to capture without light. Any error in HSE06's gap passes into these energies. This capture is at the level (−1/−2), 2.85 eV above the valence-band top and 2.89 eV below the conduction-band bottom. That isn't among the levels above, since the state at a charge of −1 misses being stable by 0.19 eV where it comes nearest. In that state, with one unpaired electron and 47% of the atoms' spin on one Pb and one O, it has 7 O at 2.16 to 2.47 Å, where Hf had 7 O at 2.04 to 2.26 Å.", "HSE06 often makes so wide a gap too narrow, by a few tenths of an eV or, in the widest, by over 2 eV, so levels may lie further from one edge or both than is given, and one just inside the true gap may be missed."], "on DD-RSH-CAM": ["Our DFT code then relaxed the perfect cell and six of the defect's structures in DD-RSH-CAM, on the same lattice. The perfect cell's atoms moved by up to 0.06 Å, which gained 0.25 eV, and the defect's structures were given the same moves beforehand. The valence-band top and the gap of 6.72 eV are DD-RSH-CAM's by our DFT code for the crystal's own cell, whose atoms were relaxed likewise, but on a k-mesh and with its symmetry kept. That widened the gap by 0.06 eV. DD-RSH-CAM's share of exact exchange falls from 100% at short range to 20% at long range, which is the inverse of the crystal's electronic permittivity, and is half way between at 0.3 Å. Where a band edge is made of d levels whose shell isn't full, DD-RSH-CAM's gap can be far too wide: by 1 to 3 eV in the monoxides from MnO to NiO (Liu et al., 2020, J. Phys.: Condens. Matter 32, 015502). In our tests it is 0.7 eV too wide in TiO₂, whose shell is empty, and in LiCoO₂, whose cobalt has no moment, it is 6.5 eV where HSE06 gives 4.2.", "The study in r²SCAN has these doubts. At a charge of +2, some of the holes are in a bond between the host's own O atoms. In r²SCAN the lowest such bond that we found in the perfect crystal, calculated likewise, has its own level (+2/0) 0.51 eV above the valence-band top. The defect's state in r²SCAN lies 0.28 eV higher than it would with such holes in such bonds far away, so they are taken as the host's, and that method counts no charge from +2 up. A hole traps itself beside it by 0.49 eV, and in the perfect crystal by 0.58 eV, so the defect hardly binds it, and the energy and levels at a charge of +1 aren't counted. Whether a charge more positive than 0 is stable isn't known, since that turns on an energy that this method can't give. The hybrid started only from its structures, so a level beside a charge of +1 isn't settled here either.", "At a charge of +2, some of the holes are in a bond between the host's own O atoms. In DD-RSH-CAM the lowest such bond that we found in the perfect crystal, calculated likewise, has its own level (+2/0) 1.34 eV above the valence-band top. The defect's state in DD-RSH-CAM lies 0.40 eV higher than it would with such holes in such bonds far away, so they are taken as the host's, and that method counts no charge from +2 up. Whether a charge more positive than 0 is stable isn't known.", "At each structure's end our DFT code searched for a lower electronic state, with the net spin free. The atoms were held in that search, so it can miss a state that is lower only once they have moved. For the states that count it found none more than 0.03 eV lower.", "With r²SCAN, VASP also relaxed the states that are stable or nearly so in a larger supercell, of 192 atoms whose images lie 14.3 Å apart, and corrected them likewise. That changed their energies by +0.03 eV at +2, +0.03 eV at +1, 0.00 eV at 0, −0.03 eV at −1 and −0.09 eV at −2. DD-RSH-CAM wasn't run in that cell, and its energies at those charges are given the same changes. Any other charge takes the change of the nearest one that was repeated without a trapped carrier. Where its own hole is spread and not trapped, that state takes the change of the one without it.", "As the Fermi level rises through the gap, the defect's charge seems to go from +2 to 0, then −2. (+2/0) isn't settled, and came out 1.15 eV above the valence-band top and 5.57 eV below the conduction-band bottom. It takes more than one electron at once, but there the charge +1 lies 0.03 eV higher, so near that a negative U isn't shown. (0/−2) lies 3.71 eV above the valence-band top and 3.01 eV below the conduction-band bottom. It takes more than one electron at once (negative U), and there the charge −1 lies 0.22 eV higher.", "Counting from the valence-band top, the study from r²SCAN's energies, in HSE06's gap of 5.7 eV, has (+2/+1) unsettled at 0.25 eV; (+1/0) at 0.49 eV; (0/−2) at 2.99 eV. That puts (+1/0) 5.22 eV and (0/−2) 2.72 eV below HSE06's conduction-band bottom. That study's energy at a charge of +1 isn't plain r²SCAN's, whose self-interaction tends to spread a carrier. The trapped hole's energy is taken from its orbital, as calculated in the same structure without that carrier. Not all of that study's levels are settled.", "At a charge of +2, it has 6 O at 2.04 to 2.36 Å, where Hf had 7 O at 2.04 to 2.30 Å (of which 1 O is now 3.03 Å away), and one O atom has moved 0.9 Å away from the defect's site, and two O have formed a bond of 1.45 Å. At a charge of −2, it has 7 O at 2.25 to 2.56 Å, where Hf had 7 O at 2.04 to 2.30 Å.", "The defect's own relaxation in DD-RSH-CAM gained 0.14 eV at +2, 0.13 eV at +1, 0.05 eV at 0, 0.03 eV at −1 and 0.03 eV at −2. With self-interaction taken out, the study in r²SCAN traps a hole 0.49 eV from the valence-band top, at a charge of +1. Methods can differ by half an eV or more on such a carrier, even on one structure.", "The following capture's numbers are only for information, and aren't settled, since one of its two states isn't counted as stable. At a charge of −2 the defect can capture a hole from the valence-band top, which frees 3.49 eV. The atoms then move, by 1.8 amu^½ Å in mass-weighted distance, and give 1.03 eV to phonons, so the emission peaks at 2.46 eV. Of that relaxation, 0.30 eV is the correction for the cell's size, mostly for the ions' polarisation beyond it. The motion and its forces are only those within the cell. By the forces that set off that motion, the phonons' mean energy is 65 meV, and so the Huang–Rhys factor is 16. That makes the band 0.61 eV wide at half its height in the cold, and 0.66 eV at 300 K. The two states' parabolas cross 1.5 eV up, which is the classical barrier to capture without light. Any error in DD-RSH-CAM's gap passes into these energies. This capture is at the level (−1/−2), 3.49 eV above the valence-band top and 3.23 eV below the conduction-band bottom. That isn't among the levels above, since the state at a charge of −1 misses being stable by 0.22 eV where it comes nearest. In that state, with one unpaired electron and 48% of the atoms' spin on one Pb and one O, it has 7 O at 2.15 to 2.50 Å, where Hf had 7 O at 2.04 to 2.30 Å."]}, "run_times": ["HSE06 single point, with a search for lower states, in our DFT code, 2 runs (96 atoms): 774 to 980 s each on 8 vCPUs (AMD EPYC, Intel Xeon).", "HSE06 relaxation, with a search for lower states, in our DFT code, 7 runs (96 atoms): 505 to 3,181 s each on 8 vCPUs (AMD EPYC, Intel Xeon).", "HSE06 band edges of the host in our DFT code (12 atoms): 17 s on 16 vCPUs (AMD EPYC).", "HSE06 relaxation of the host's own cell in our DFT code (12 atoms): 60 s on 8 vCPUs (Intel Xeon).", "HSE06 band edges of the host in our DFT code (12 atoms): 54 s on 8 vCPUs (Intel Xeon).", "DD-RSH-CAM single point, with a search for lower states, in our DFT code, 2 runs (96 atoms): 1,252 to 1,474 s each on 8 vCPUs (AMD EPYC, Intel Xeon).", "DD-RSH-CAM relaxation, with a search for lower states, in our DFT code, 7 runs (96 atoms): 1,147 to 6,085 s each on 8 vCPUs (AMD EPYC, Intel Xeon).", "DD-RSH-CAM band edges of the host in our DFT code (12 atoms): 31 s on 16 vCPUs (AMD EPYC).", "DD-RSH-CAM relaxation of the host's own cell in our DFT code (12 atoms): 119 s on 8 vCPUs (AMD EPYC).", "DD-RSH-CAM band edges of the host in our DFT code (12 atoms): 67 s on 8 vCPUs (AMD EPYC).", "HSE06 single point of a reference in our DFT code, 2 runs (1 to 2 atoms): 18 to 61 s each on 8 vCPUs (AMD EPYC).", "r²SCAN single point, with a search for lower states, in our DFT code, 5 runs (96 atoms): 56 to 392 s each on 8 vCPUs (AMD EPYC, Intel Xeon).", "r²SCAN single point of a reference in our DFT code, 2 runs (1 to 2 atoms): 4 to 7 s each on 8 vCPUs (AMD EPYC).", "G₀W₀ of the host in our DFT code (12 atoms): 27 s on 16 vCPUs (AMD EPYC).", "G₀W₀ of a doped supercell in our DFT code, 2 runs (96 atoms): 133 to 345 s each on 16 vCPUs (AMD EPYC, Intel Xeon)."]}